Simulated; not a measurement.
{"material": "amorphous Sn₇₉Zn₂₁ oxide", "family": "amorphous oxide semiconductors", "design": {"base": "Sn", "second": "Zn", "second_percent": 21, "third": null, "third_percent": 0, "fourth": null, "fourth_percent": 0}, "nominal_atomic_percent": {"O": 64.16, "Sn": 28.32, "Zn": 7.53}, "method": "One cell of this glass, which learned potentials quenched from the melt and DFT then relaxed. One cell's values scatter about the glass's. Springs kept the hot anions from pairing. So fast a quench leaves more disorder than a real glass has, and the composition may really crystallise or unmix. VASP then calculated the cells in r²SCAN+rVV10 at one k-point, without spin. A cell counts as relaxed if no force is over 0.15 eV/Å. A learned potential proposes how the ions follow a strain or a field, and directions in which it slides are pinned. That can leave one cell's modulus a fifth too high. The moduli are Voigt's averages, an upper bound. Neighbours are counted within 1.32 times the cation's usual distance to its three nearest anions, and their means are over the cations. The mean bond length averages each kind of bond's median. The formation energy is from the elements' crystals and molecules, whose runs had their own cutoff and k-meshes, with no correction. The electrons' responses are plain r²SCAN's. ε∞ is from our DFT code, by perturbation theory on a 3×3×3 mesh, with the cells as VASP had relaxed them. The ions' part of κ is VASP's, with Born charges from a finite field at one k-point. The spectrum is VASP's, of independent electrons on a 3×3×3 mesh, with the empty bands raised by HSE06's shift. Tauc's line is fitted where α is 30,000 to 200,000 per cm, and no gap is given where it ends well below the cells' lowest transitions. The index is at 633 nm, from our DFT code's ε∞, with that spectrum's dispersion.", "check_against_measurements": {"summary": "Against measurements on dense films and bulk glasses of oxides and oxynitrides, this method's mean error, and its root-mean-square error in a change, were: density 1% low and 5% (45 cases); Young's modulus 18% low and 21% (29 cases); index 1% high and 3% (34 cases); dielectric constant κ 3% low and 37% (76 cases); Tauc gap 13% low and 23% (31 cases, and 1 with no value). Over amorphous materials of all sorts, they were 1% high and 2% for 50 bond lengths, and 1% high and 13% for 53 coordination numbers. No formation energy or thermal conductivity was compared. Those cases had ε∞ from VASP's finite field at one k-point, so the index and κ with our DFT code's ε∞ haven't been compared with measurements.", "properties": {"density": {"bar": "met", "least_change_taken_as_resolved": "12%"}, "Young's modulus": {"bar": "missed, with an error in a change of 21% (23% among films), against a bar of 11% and 64% for predicting no change", "least_change_taken_as_resolved": "26%"}, "refractive index": {"bar": "missed, with an error in a change of 4.1% among films, against a bar of 3.5% and 19% for predicting no change", "least_change_taken_as_resolved": "7%"}, "dielectric constant κ": {"bar": "missed, with an error in a change of 37% (45% among films), against a bar of 15% and 90% for predicting no change", "least_change_taken_as_resolved": "57%"}, "mean bond length": {"bar": "missed, with an error in a change of 2.7% among films, against a bar of 2% and 22% for predicting no change", "least_change_taken_as_resolved": "4%"}, "mean coordination number": {"bar": "missed, with an error in a change of 13% (15% among films), against a bar of 10% and 69% for predicting no change", "least_change_taken_as_resolved": "17%"}}}, "atoms_in_the_cell": {"O": 64, "Sn": 28, "Zn": 8}, "density_g_per_cm3": 6.289, "youngs_modulus_gpa": 124.907, "mean_coordination": 5.556, "mean_bond_length_angstrom": 2.05, "formation_energy_ev_per_atom": -1.721, "static_dielectric_constant": 14.063, "refractive_index": 2.1, "bulk_modulus_gpa": 97.545, "shear_modulus_gpa": 48.542, "electronic_dielectric_constant": 4.191, "hse06_gap_between_levels_at_gamma_ev": 2.44, "failures": [], "structure_from_the_learned_potential": {"cubic_cell_side_angstrom": 10.901, "positions_angstrom": {"O": [[7.747, 3.336, 6.407], [4.104, 8.769, 5.718], [1.35, 7.931, 3.564], [3.669, 9.897, 3.428], [10.49, 6.201, 2.743], [3.214, 8.926, 8.668], [5.167, 7.419, 2.883], [9.309, 9.48, 8.075], [0.973, 6.686, 6.443], [1.357, 1.31, 7.786], [3.878, 6.435, 5.03], [1.519, 5.088, 4.35], [3.774, 6.438, 7.562], [9.754, 5.217, 5.457], [0.419, 10.814, 5.031], [2.994, 2.973, 3.816], [6.804, 6.374, 5.232], [6.473, 6.226, 7.804], [3.705, 0.416, 9.533], [6.142, 5.486, 1.373], [3.161, 0.704, 5.926], [4.453, 3.64, 0.888], [3.61, 3.431, 9.109], [0.42, 2.297, 4.157], [10.485, 2.747, 6.544], [8.345, 4.796, 0.143], [6.39, 10.034, 4.11], [9.719, 8.138, 5.185], [5.173, 4.432, 3.804], [0.495, 10.61, 9.931], [5.829, 0.58, 6.671], [8.225, 4.581, 3.168], [8.842, 10.226, 2.938], [5.968, 1.912, 10.381], [6.864, 7.778, 0.312], [4.885, 4.05, 6.57], [10.531, 2.864, 9.427], [0.146, 5.605, 0.389], [6.685, 10.556, 1.397], [10.84, 3.246, 1.686], [4.266, 8.953, 0.466], [2.871, 6.871, 1.709], [4.998, 6.394, 9.947], [0.696, 7.513, 9.308], [1.13, 5.002, 8.443], [6.81, 8.689, 6.539], [5.526, 1.571, 4.243], [8.143, 1.174, 8.532], [8.745, 1.785, 3.808], [1.827, 2.235, 10.549], [1.145, 9.372, 7.276], [10.392, 8.373, 0.906], [8.745, 9.932, 10.821], [9.005, 7.153, 9.572], [6.535, 10.084, 9.208], [6.628, 2.474, 2.108], [7.886, 7.572, 3.005], [2.159, 3.478, 6.495], [8.633, 10.66, 5.839], [0.428, 0.478, 1.722], [3.974, 1.172, 1.626], [6.502, 4.347, 9.464], [8.764, 1.78, 0.401], [9.073, 4.855, 8.218]], "Sn": [[3.451, 4.496, 5.12], [0.918, 7.186, 1.577], [6.573, 3.643, 0.471], [4.696, 10.667, 5.115], [10.8, 1.659, 0.234], [10.441, 5.733, 9.407], [4.83, 7.102, 0.906], [1.634, 3.094, 8.691], [10.291, 9.652, 6.318], [3.387, 7.949, 3.775], [3.888, 2.021, 10.698], [9.571, 4.757, 1.701], [9.072, 2.824, 7.926], [6.616, 5.879, 3.306], [10.359, 0.653, 3.396], [10.178, 8.971, 9.822], [2.084, 7.548, 7.783], [5.36, 7.302, 6.367], [7.435, 0.54, 10.45], [2.069, 10.591, 8.671], [7.194, 0.721, 3.154], [4.685, 2.741, 2.762], [8.153, 8.869, 1.53], [4.822, 4.904, 8.437], [1.457, 1.647, 5.732], [7.174, 6.333, 9.812], [0.076, 6.653, 4.641], [7.39, 10.423, 7.4]], "Zn": [[1.281, 3.609, 3.055], [7.976, 5.405, 6.527], [6.0, 2.459, 6.157], [7.798, 8.719, 4.708], [4.587, 10.269, 1.776], [9.085, 3.42, 4.797], [0.488, 4.608, 6.431], [4.773, 9.592, 9.652]]}}, "structure_relaxed_by_dft": {"cubic_cell_side_angstrom": 10.875, "positions_angstrom": {"O": [[7.724, 3.344, 6.392], [4.085, 8.758, 5.736], [1.355, 7.923, 3.541], [3.647, 9.888, 3.436], [10.452, 6.193, 2.729], [3.22, 8.897, 8.638], [5.139, 7.397, 2.883], [9.291, 9.458, 8.047], [0.982, 6.655, 6.417], [1.337, 1.316, 7.761], [3.866, 6.431, 5.043], [1.545, 5.104, 4.282], [3.76, 6.408, 7.559], [9.732, 5.214, 5.429], [0.429, 10.788, 5.009], [2.979, 2.937, 3.83], [6.773, 6.372, 5.219], [6.468, 6.217, 7.795], [3.701, 0.417, 9.499], [6.125, 5.465, 1.365], [3.125, 0.672, 5.957], [4.432, 3.636, 0.887], [3.606, 3.418, 9.086], [0.412, 2.308, 4.137], [10.444, 2.737, 6.52], [8.334, 4.791, 0.14], [6.368, 10.001, 4.111], [9.7, 8.121, 5.165], [5.139, 4.43, 3.784], [0.511, 10.587, 9.891], [5.814, 0.586, 6.667], [8.196, 4.558, 3.166], [8.832, 10.191, 2.933], [5.944, 1.906, 10.355], [6.851, 7.757, 0.313], [4.865, 4.038, 6.552], [10.504, 2.869, 9.396], [0.163, 5.573, 0.394], [6.665, 10.526, 1.399], [10.815, 3.219, 1.672], [4.239, 8.918, 0.468], [2.859, 6.811, 1.68], [4.98, 6.352, 9.928], [0.703, 7.496, 9.289], [1.154, 5.005, 8.454], [6.791, 8.674, 6.536], [5.503, 1.568, 4.244], [8.122, 1.174, 8.52], [8.724, 1.788, 3.777], [1.818, 2.237, 10.526], [1.144, 9.339, 7.239], [10.356, 8.338, 0.904], [8.744, 9.932, 10.8], [8.99, 7.146, 9.55], [6.526, 10.048, 9.192], [6.606, 2.461, 2.109], [7.868, 7.536, 2.986], [2.144, 3.493, 6.478], [8.617, 10.672, 5.826], [0.417, 0.454, 1.699], [3.95, 1.165, 1.625], [6.507, 4.316, 9.43], [8.734, 1.798, 0.4], [9.066, 4.861, 8.19]], "Sn": [[3.434, 4.494, 5.102], [0.921, 7.158, 1.565], [6.559, 3.627, 0.472], [4.677, 10.648, 5.124], [10.77, 1.643, 0.214], [10.421, 5.721, 9.399], [4.806, 7.069, 0.903], [1.634, 3.092, 8.666], [10.263, 9.638, 6.292], [3.38, 7.94, 3.792], [3.869, 2.013, 10.67], [9.548, 4.728, 1.707], [9.034, 2.827, 7.911], [6.598, 5.863, 3.296], [10.34, 0.655, 3.38], [10.16, 8.956, 9.792], [2.081, 7.522, 7.766], [5.344, 7.288, 6.376], [7.409, 0.538, 10.433], [2.082, 10.568, 8.61], [7.174, 0.711, 3.155], [4.661, 2.731, 2.755], [8.153, 8.842, 1.52], [4.817, 4.878, 8.42], [1.452, 1.661, 5.711], [7.164, 6.313, 9.793], [0.084, 6.64, 4.619], [7.377, 10.405, 7.387]], "Zn": [[1.291, 3.612, 3.022], [7.965, 5.414, 6.5], [5.989, 2.462, 6.131], [7.771, 8.668, 4.694], [4.578, 10.235, 1.779], [9.082, 3.404, 4.789], [0.458, 4.611, 6.447], [4.767, 9.559, 9.63]]}}, "run_times": ["melt and quench on the learned potential PET-MAD-S 1.6, 6 runs (98 to 100 atoms): 2,431 to 4,675 s each on 16 vCPUs (AMD EPYC, Intel Xeon).", "r²SCAN response to a field in our DFT code, 4 runs (98 to 100 atoms): 27 to 37 s each on one H100."]}